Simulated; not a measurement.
{"formula": "C2H3Cl3GaN", "space_group": "Pnma", "property": "effective masses", "method": {"name": "r²SCAN+rVV10 without spin–orbit coupling or phonons, as the bare bands' conductivity masses, averaged over each edge's carriers at 300 K", "program": "The DFT code and BoltzTraP2 26.3.1"}, "notes": ["A carrier's mass is the harmonic mean over directions.", "The distance to the next band is the least at one k-point, among the states within 0.1 eV of the edge.", "The remaining notes are on the crystal's structure and ground state.", "In a crystal of molecules, the gap in r²SCAN+rVV10 was typically 35 to 45% narrower than by G₀W₀ in our tests."], "caution": "Some of these results are doubtful; see the notes after them.", "structure": {"cell": {"a": 9.061, "b": 7.246, "c": 10.917}, "sites": [["Ga", "4c", 0.0881, 0.25, 0.1454], ["C", "4c", 0.149, 0.25, 0.5512], ["C", "4c", 0.287, 0.25, 0.4884], ["N", "4c", 0.3983, 0.25, 0.4382], ["H", "4c", 0.0595, 0.25, 0.4842], ["H", "8d", 0.1419, 0.127, 0.6087], ["Cl", "4c", 0.2501, 0.25, 1.001], ["Cl", "8d", 0.0923, 0.0016, 0.2534]], "relaxed_in": "r²SCAN+rVV10", "starting_structure": "a measured one from the Crystallography Open Database"}, "values": {"electron_mass_mₑ": 1.1, "electron_masses_by_direction_mₑ": {"along b": 0.83, "along c": 1.2, "along a": 1.5}, "electron_density_of_states_mass_mₑ": 1.0, "effective_density_of_conduction_states_at_300_K_per_cm3": 2.6e+19, "conduction_bottom_at": "Γ", "distance_to_the_next_conduction_band_eV": 0.07, "hole_mass_mₑ": 3.7, "hole_masses_by_direction_mₑ": {"along b": 1.9, "along c": 4.8, "along a": 14}, "hole_density_of_states_mass_mₑ": 4.4, "effective_density_of_valence_states_at_300_K_per_cm3": 2.3e+20, "valence_top_at": "Γ", "distance_to_the_next_valence_band_eV": 0.0}, "ground_state": {"method": "r²SCAN+rVV10", "program": "dft", "energy_above_hull_meV_per_atom": 200, "magnetic_order": "none"}, "notes_on_the_results": {"on_the_method": {"known_error": "We have no test on crystals of molecules or on bands as narrow as its holes', whose masses depend strongly on the functional, and whose real carriers often hop as small polarons."}}, "run_times": {"this_property": ["r²SCAN+rVV10 single point with band energies, 5 runs (40 atoms, 16 k-points): from 18 s (bands at 24 k-points) to 1.9 min (bands at 320 k-points) on 16 vCPUs, summing to 4.2 min.", "BoltzTraP2, band interpolation and Boltzmann transport (40 atoms, 24 bands, 310 irreducible k-points): 8 s on 4 vCPUs (Intel Xeon).", "Together these used 67 vCPU-minutes."]}}